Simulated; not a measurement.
{"formula": "KCuO", "space_group": "I4/mmm", "property": "Seebeck coefficient against doping and temperature", "of": {"carriers": "electrons"}, "method": {"name": "Boltzmann equation at a constant relaxation time, on r²SCAN's bands with spin–orbit coupling", "program": "The DFT code and BoltzTraP2 26.3.1", "known_error": "In our only tests with gaps over 1 eV in r²SCAN, on three oxides and TiCoSb, whose gaps reach 2.2 eV, it fell short of all 14 measured coefficients, typically by a third."}, "notes": ["BoltzTraP2 interpolated the bands from 114 k-points that symmetry leaves distinct, and misses further points near the edges by about 1 meV.", "Each mass is that of one parabolic band with as many electrons and the same conductivity or Seebeck coefficient.", "The values without an axis are for grains of all orientations side by side.", "While one sign of carrier conducts, the coefficient depends on how the relaxation time changes with energy, and not on its length. The second set of values has scattering in proportion to the density of states, which in doped crystals missed measurements by more, nearly always falling short, and sometimes had the wrong sign.", "The highest power factor is sought among the dopings of 10¹⁷ to 10²¹ per cm³ that give the coefficient the carriers' own sign, and leave the Fermi level within 0.5 eV of the gap.", "Doping only moves the Fermi level in the static crystal's bands, which is crude at 10²¹ per cm³. Phonon drag and polarons are left out, and whether the crystal can be so doped or so heated isn't calculated.", "The remaining notes are on the crystal's structure and ground state.", "r²SCAN puts Cu's and Ag's filled d levels too high, so such a compound's gap is typically 0.8 to 1.5 eV too narrow, and can close."], "caution": "Some of these results are doubtful; see the notes after them.", "structure": {"cell": {"a": 9.247, "c": 5.486}, "sites": [["K", "8i", 0.3105, 0, 0], ["Cu", "8h", 0.3608, 0.3608, 0], ["O", "8j", 0.2218, 0.5, 0]], "relaxed_in": "r²SCAN", "starting_structure": "a calculated one from the Materials Project"}, "values": {"net_doping_per_cm3": [1e+18, 1e+19, 1e+20, 1e+21], "seebeck_coefficient_microvolt_per_K": {"300 K": [-522, -329, -161, -40], "600 K": [-627, -430, -239, -75], "900 K": [-676, -478, -283, -102]}, "seebeck_coefficient_with_scattering_by_density_of_states_microvolt_per_K": {"300 K": [-421, -230, -93, -19], "600 K": [-550, -354, -176, -40], "900 K": [-614, -417, -227, -64]}, "seebeck_coefficient_by_axis_microvolt_per_K": {"a": {"300 K": [-522, -329, -160, -37], "600 K": [-624, -426, -235, -68], "900 K": [-670, -472, -276, -92]}, "c": {"300 K": [-515, -326, -190, -72], "600 K": [-685, -488, -301, -135], "900 K": [-754, -556, -360, -172]}}, "conductivity_over_relaxation_time_1e18_per_ohm_m_s": {"300 K": [0.041, 0.41, 3.7, 29], "600 K": [0.035, 0.35, 3.4, 28], "900 K": [0.031, 0.31, 3.0, 25]}, "conductivity_over_relaxation_time_by_axis_1e18_per_ohm_m_s": {"a": {"300 K": [0.059, 0.58, 5.4, 40], "600 K": [0.05, 0.49, 4.8, 37], "900 K": [0.043, 0.43, 4.2, 33]}, "c": {"300 K": [0.0056, 0.054, 0.47, 8.2], "600 K": [0.0059, 0.06, 0.61, 8.9], "900 K": [0.0073, 0.073, 0.76, 9.7]}}, "undoped_seebeck_coefficient_microvolt_per_K": {"900 K": -885}, "undoped_seebeck_coefficient_with_scattering_by_density_of_states_microvolt_per_K": {"900 K": -919}, "undoped_seebeck_coefficient_by_axis_microvolt_per_K": {"a": {"900 K": -963}, "c": {"900 K": -287}}, "undoped_conductivity_over_relaxation_time_1e18_per_ohm_m_s": {"900 K": 0.00081}, "undoped_conductivity_over_relaxation_time_by_axis_1e18_per_ohm_m_s": {"a": {"900 K": 0.0011}, "c": {"900 K": 0.00028}}, "undoped_carriers_of_each_sign_per_cm3": {"900 K": 2.4e+16}, "fermi_level_above_the_conduction_band_bottom_eV": {"300 K": [-0.08, -0.02, 0.05, 0.24], "600 K": [-0.24, -0.12, 0.01, 0.23], "900 K": [-0.42, -0.24, -0.05, 0.21]}, "conductivity_mass_in_electron_masses": {"300 K": [0.69, 0.7, 0.75, 0.96], "600 K": [0.8, 0.81, 0.83, 1.0], "900 K": [0.9, 0.91, 0.93, 1.1]}, "seebeck_mass_in_electron_masses": {"300 K": [1.2, 1.3, 1.5, 1.3], "600 K": [1.4, 1.4, 1.4, 1.3], "900 K": [1.4, 1.4, 1.4, 1.2]}, "highest_power_factor_over_relaxation_time_1e10_W_per_m_K2_s": {"300 K": 10, "600 K": 23, "900 K": 33}, "doping_at_that_power_factor_per_cm3": {"300 K": 2e+20, "600 K": 3e+20, "900 K": 4e+20}, "seebeck_coefficient_at_that_power_factor_microvolt_per_K": {"300 K": -132, "600 K": -156, "900 K": -171}, "gap_of_these_bands_eV": 1.59}, "ground_state": {"method": "r²SCAN", "program": "dft", "energy_above_hull_meV_per_atom": 0, "magnetic_order": "none"}, "notes_on_the_results": {"notes": ["The bands have a gap of 1.59 eV, against a gap of 1.60 eV without spin–orbit coupling.", "Within 0.3 eV of their bottom, the conduction bands have minima at Γ (one valley).", "The undoped values hang on the gap, and the coefficient above all on the assumption that electrons and holes have the same relaxation time. At 900 K they hold only for a perfect crystal, since a real one's defects can outnumber so few carriers. At 900 K the coefficient can be tens of μV/K off, since the sums count no state over 18 kT from the Fermi level. At 300 and 600 K the gap is too wide for the sums to give them.", "The remaining notes are on the crystal's structure and ground state.", "The crystal's relaxation began in space group I-4m2 with 12 atoms in the primitive cell, and ended within 0.03 Å of the higher symmetry of space group I4/mmm."]}, "run_times": {"this_property": ["r²SCAN+SOC single point with band energies, 3 runs (12 atoms, 45 k-points): from 23 s (bands at 26 k-points) to 72 s (bands at 89 k-points) on 16 vCPUs (Intel Xeon), summing to 2.0 min.", "BoltzTraP2, band interpolation and Boltzmann transport (12 atoms, 9 bands, 114 irreducible k-points): 4 s on 4 vCPUs (AMD EPYC).", "BoltzTraP2, band interpolation and search for valleys (12 atoms, 9 bands, 114 irreducible k-points): 2 s on 4 vCPUs (AMD EPYC).", "Together these used 33 vCPU-minutes."]}}